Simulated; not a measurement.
{"formula": "Na3Pb2NpSe6", "space_group": "C2/m", "property": "Mössbauer parameters", "of": {"nucleus": "237Np"}, "method": {"name": "r²SCAN+rVV10", "program": "dft", "known_error": "In our tests its isomer shifts missed 6 measured ones by 6 mm/s on average, of a range of 92."}, "notes": ["The parameters are for atoms at rest. They are calculated with harder PAW data than usual. Velocities are for the γ ray of 59.54 keV.", "The isomer shift is against NpAl₂, from the density at the nucleus by a straight line that is fitted to the measured shifts of 6 sites. So few sites, of which only one is in a metal, make the known error itself unsure. The one of Np(VI) was missed by 16 mm/s when it was left out of the fit. We haven't compared this nucleus's calculated couplings with measured ones.", "Spin–orbit coupling is left out, which can move the gradients at and beside Pb and Np. In our tests it moved some heavy elements' by next to nothing, and Bi's in Bi₂Se₃ by over half.", "The remaining notes are on the crystal's structure and ground state.", "A partly filled 5f shell has several states in r²SCAN, and a calculation can end in one that is up to 0.1 eV per atom above the lowest, with another gap and another ranking of the magnetic orders.", "The ground state's moments on neptunium are the spins alone, without the orbital moments that spin–orbit coupling brings. The real moments on neptunium, and their order, may be quite different, or they may vanish.", "r²SCAN+rVV10 can give a metal moments that are too large, or that the real one lacks, and can choose the wrong order."], "caution": "Some of these results are doubtful; see the notes after them.", "values": {"sites": {"Np": {"isomer_shift_mm_per_s": -8, "quadrupole_coupling_mm_per_s": null}}}, "structure": {"cell": {"a": 7.336, "b": 12.675, "c": 7.264, "beta": 109.79}, "sites": [["Na", "2a", 0, 0, 0], ["Na", "4g", 0, 0.3254, 0], ["Pb", "4h", 0, 0.1653, 0.5], ["Np", "2d", 0, 0.5, 0.5], ["Se", "4i", 0.2679, 0, 0.7395], ["Se", "8j", 0.2368, 0.3428, 0.7401]], "relaxed_in": "r²SCAN+rVV10", "starting_structure": "a calculated one from the Alexandria database"}, "ground_state": {"method": "r²SCAN+rVV10", "program": "dft", "energy_above_hull_meV_per_atom": 15, "magnetic_order": "ferromagnetic", "kind_of_order_is_decided_in_this_method": false}, "notes_on_the_results": {"notes": ["At Np the quadrupole coupling comes out as 10.89 mm/s in size. That isn't given as a value, since a coarser mesh of k-points changes it by 11.98 mm/s.", "No quadrupole coupling is given as a value, since the f shell may be partly filled, and this calculation can't be relied on for which of its orbitals are filled.", "No hyperfine field is given, since at Np it usually comes mostly from the 5f electrons' orbital moment, which needs spin–orbit coupling.", "The remaining notes are on the crystal's structure and ground state.", "The magnetic order is undecided, since the states that were compared may fill their orbitals differently.", "The ground state's Fermi level lies about 0.4 eV below a gap of about 0.7 eV, with 1 hole between them for every 12 atoms. r²SCAN puts the filled 5f levels of neptunium too high and the empty ones too low, which can close a gap, and then makes its magnetic order unreliable."]}, "run_times": {"this_property": ["r²SCAN+rVV10 single point with electric field gradients (12 atoms, 600 k-points, spin-polarised, 800 eV cutoff): 8.0 min on 16 vCPUs (AMD EPYC).", "r²SCAN+rVV10 single point with electric field gradients (12 atoms, 288 k-points, spin-polarised, 800 eV cutoff): 41 min on 32 vCPUs (Intel Xeon).", "Together these used 24 vCPU-hours."]}}